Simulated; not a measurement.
{"formula": "Mg2AgGa7", "space_group": "P-4m2", "property": "electric field gradients and quadrupole couplings", "method": {"name": "r²SCAN", "program": "dft", "known_error": "In our tests on 74 crystals, 83 quadrupole couplings of various elements lay typically 10% from the measured ones, and within 25% four times in five, though small ones can be far off."}, "notes": ["The gradients are for atoms at rest. Vzz is the tensor's principal value of largest size. A coupling is the size of eQVzz/h, for the isotope's tabulated quadrupole moment Q (Stone, IAEA, INDC(NDS)-0833, 2021). A site's number counts its element's sites in the structure's order."], "caution": "Some of these results are doubtful; see the notes after them.", "values": {"sites": {"Mg": {"Vzz_1e21_V_per_m2": 0.54, "asymmetry": 0.35, "isotope": "25Mg", "quadrupole_coupling_size_MHz": 2.59, "highest_NQR_line_MHz": 0.759}, "Ag": {"Vzz_1e21_V_per_m2": -1.79, "asymmetry": 0.0}, "Ga1": {"Vzz_1e21_V_per_m2": -1.62, "asymmetry": 0.0, "Vzz_axis": "along c", "isotope": "69Ga", "quadrupole_coupling_size_MHz": 6.68, "highest_NQR_line_MHz": 3.34}, "Ga2": {"Vzz_1e21_V_per_m2": -2.37, "asymmetry": 0.0, "Vzz_axis": "along c", "isotope": "69Ga", "quadrupole_coupling_size_MHz": 9.8, "highest_NQR_line_MHz": 4.9}, "Ga3": {"Vzz_1e21_V_per_m2": -3.21, "asymmetry": 0.0, "Vzz_axis": "along c", "isotope": "69Ga", "quadrupole_coupling_size_MHz": 13.3, "highest_NQR_line_MHz": 6.64}, "Ga4": {"Vzz_1e21_V_per_m2": -4.88, "asymmetry": 0.03, "Vzz_axis": "along c (towards a neighbouring Ga)", "isotope": "69Ga", "quadrupole_coupling_size_MHz": 20.2, "highest_NQR_line_MHz": 10.1}, "Ga5": {"Vzz_1e21_V_per_m2": -3.62, "asymmetry": 0.05, "Vzz_axis": "along c (towards a neighbouring Ga)", "isotope": "69Ga", "quadrupole_coupling_size_MHz": 15.0, "highest_NQR_line_MHz": 7.49}}}, "structure": {"cell": {"a": 4.1, "c": 11.269}, "sites": [["Mg", "2g", 0, 0.5, 0.223], ["Ag", "1a", 0, 0, 0], ["Ga", "1b", 0.5, 0.5, 0], ["Ga", "1c", 0.5, 0.5, 0.5], ["Ga", "1d", 0, 0, 0.5], ["Ga", "2g", 0, 0.5, 0.6407], ["Ga", "2g", 0, 0.5, 0.8552]], "relaxed_in": "r²SCAN", "starting_structure": "a guess, made by putting other elements into another crystal's structure, and relaxing or resizing it with learned potentials"}, "ground_state": {"method": "r²SCAN", "program": "dft", "energy_above_hull_meV_per_atom": 78, "magnetic_order": "none"}, "notes_on_the_results": {"notes": ["By Löwdin's projections, Ga3's p orbital along the axis of Vzz holds 0.76 electrons, and the two across it 0.62 each on average; Ga4's p orbital along the axis of Vzz holds 0.83 electrons, and the two across it 0.81 each on average; Ga5's p orbital along the axis of Vzz holds 0.87 electrons, and the two across it 0.95 each on average. These counts move charge from anions to cations, so they compare only between sites with like neighbours, and to about 0.03 electron. In our tests an imbalance of under 0.2 electron followed the gradient poorly.", "At Mg and Ag, a coarser mesh of k-points may change the gradient by up to a quarter, or by 0.04 × 10²¹ V/m² where it is small."]}, "run_times": {"this_property": ["r²SCAN single point with electric field gradients (10 atoms, 1,960 k-points): 24 s on 16 vCPUs (AMD EPYC).", "r²SCAN single point with electric field gradients (10 atoms, 968 k-points): 47 s on 4 vCPUs (AMD EPYC).", "r²SCAN single point (10 atoms, 432 k-points): 27 s on 4 vCPUs (AMD EPYC).", "Together these used 11 vCPU-minutes."]}}